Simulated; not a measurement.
{"series": "dissociative adsorption, as the face changes (reaction: CCl₄(g) → CCl₃* + Cl*; crystal: GaAs; cover of the other sites: none)", "what_changes": "the face", "about": "These values are gathered from the members' own records, and the series may have further members that aren't given here. A pair of members is compared in the methods that have both. The methods disagree on it if two put it in opposite orders, each by more than any stated margin, and it's otherwise too close to tell if one is within that margin. Signs are counted likewise. A percentage is null where the mean size is within the margin. Agreement between methods doesn't show that they're right.", "quantities": [{"quantity": "the barrier from the lowest earlier minimum on the surface to the saddle, in eV"}, {"quantity": "the largest rise on the whole way from the reactants to the products, any desorption included, in eV"}, {"quantity": "the saddle's energy from the gas, in eV"}, {"quantity": "the adsorption energy, in eV", "methods_and_checks": ["Plane-wave PAW DFT on slabs in the DFT code, with no zero-point terms. A learned potential proposed the structures, r²SCAN+rVV10 converged them, and any other method is a single point on those. This sort of step missed our check against measurements. Against 3 measured activation energies of hydrides' and HCl's sticking on Si(001) and Ge(001), with zero-point terms added and the lowest of our mechanisms for each, r²SCAN+rVV10 was off by 0.33 eV on average (98% of their mean size), and too low in each. On the same structures the error was 0.26 eV (77%) in HSE06-D3(BJ), 0.21 eV (62%) in rev-vdW-DF2, 0.19 eV (57%) in RPBE. An apparent activation energy of sticking is only a rough measure of the saddle's energy from the gas. RPBE has no dispersion term, so can put a state that dispersion binds, as it does a large adsorbed molecule, far too high. The methods' agreement is therefore also counted without it."], "members": [{"member": "(001)-c(4×4)α, at the two atoms of one dimer (bare Ga and bare As)", "r²SCAN+rVV10": -0.62, "HSE06-D3(BJ)": -0.72, "rev-vdW-DF2": -0.51, "RPBE": 0.26}, {"member": "(001)-c(4×4)β, at the two atoms of one dimer (bare As and bare As)", "note": "Its own record lists a doubt. ", "r²SCAN+rVV10": -0.42, "HSE06-D3(BJ)": -0.55, "rev-vdW-DF2": -0.38, "RPBE": 0.23}, {"member": "(110), at two bonded surface atoms (bare Ga and bare As)", "r²SCAN+rVV10": -0.45, "HSE06-D3(BJ)": -0.57, "rev-vdW-DF2": -0.38, "RPBE": 0.29}, {"member": "(111)A-2×2, at two bonded surface atoms (bare Ga and bare As)", "note": "Its own record lists a doubt. One of its states has partly filled levels, and so no true spin state. Its reaction energy is for the product in which CCl₃ goes to the Ga atom and Cl to the As atom, and its other values are for a path on which CCl₃ goes to the As atom and Cl to the Ga atom.", "r²SCAN+rVV10": -0.42, "HSE06-D3(BJ)": -0.52, "rev-vdW-DF2": -0.35, "RPBE": 0.24}, {"member": "(111)B-2×2, at two atoms of one trimer (bare As and bare As)", "note": "Its own record lists a doubt. One of its states has partly filled levels, and so no true spin state. ", "r²SCAN+rVV10": -0.38, "HSE06-D3(BJ)": -0.52, "rev-vdW-DF2": -0.35, "RPBE": 0.33}], "agreement": {"margin": 0.03, "all methods but RPBE": {"on_each_member's_sign": {"agree": 5, "disagree": 0}, "on_each_pair's_order": {"agree": 4, "disagree": 0, "too_close_to_tell": 6}}, "all methods": {"on_each_member's_sign": {"agree": 0, "disagree": 5}, "on_each_pair's_order": {"agree": 1, "disagree": 1, "too_close_to_tell": 8}}, "HSE06-D3(BJ) against r²SCAN+rVV10": {"on_each_member's_sign": {"agree": 5, "disagree": 0}, "on_each_pair's_order": {"agree": 5, "disagree": 0, "too_close_to_tell": 5}, "mean_difference": -0.118, "mean_absolute_difference_as_percent_of_the_mean_size": 25.8, "mean_absolute_difference_in_changes_between_members_as_percent_of_their_mean_size": 21.6}, "rev-vdW-DF2 against r²SCAN+rVV10": {"on_each_member's_sign": {"agree": 5, "disagree": 0}, "on_each_pair's_order": {"agree": 4, "disagree": 0, "too_close_to_tell": 6}, "mean_difference": 0.064, "mean_absolute_difference_as_percent_of_the_mean_size": 14.0, "mean_absolute_difference_in_changes_between_members_as_percent_of_their_mean_size": 37.3}, "RPBE against r²SCAN+rVV10": {"on_each_member's_sign": {"agree": 0, "disagree": 5}, "on_each_pair's_order": {"agree": 4, "disagree": 0, "too_close_to_tell": 6}, "mean_difference": 0.728, "mean_absolute_difference_as_percent_of_the_mean_size": 159.0, "mean_absolute_difference_in_changes_between_members_as_percent_of_their_mean_size": 105.9}}}, {"quantity": "the reaction energy, in eV", "methods_and_checks": ["Plane-wave PAW DFT on slabs in the DFT code, with no zero-point terms. A learned potential proposed the structures, r²SCAN+rVV10 converged them, and any other method is a single point on those. This sort of step missed our check against measurements. Against 3 measured activation energies of hydrides' and HCl's sticking on Si(001) and Ge(001), with zero-point terms added and the lowest of our mechanisms for each, r²SCAN+rVV10 was off by 0.33 eV on average (98% of their mean size), and too low in each. On the same structures the error was 0.26 eV (77%) in HSE06-D3(BJ), 0.21 eV (62%) in rev-vdW-DF2, 0.19 eV (57%) in RPBE. An apparent activation energy of sticking is only a rough measure of the saddle's energy from the gas. RPBE has no dispersion term, so can put a state that dispersion binds, as it does a large adsorbed molecule, far too high. The methods' agreement is therefore also counted without it."], "members": [{"member": "(001)-c(4×4)α, at the two atoms of one dimer (bare Ga and bare As)", "r²SCAN+rVV10": -1.9, "HSE06-D3(BJ)": -2.07, "rev-vdW-DF2": -1.64, "RPBE": -0.78}, {"member": "(001)-c(4×4)β, at the two atoms of one dimer (bare As and bare As)", "note": "Its own record lists a doubt. ", "r²SCAN+rVV10": -0.9, "HSE06-D3(BJ)": -1.11, "rev-vdW-DF2": -0.81, "RPBE": 0.24}, {"member": "(110), at two bonded surface atoms (bare Ga and bare As)", "r²SCAN+rVV10": -2.12, "HSE06-D3(BJ)": -2.3, "rev-vdW-DF2": -1.88, "RPBE": -0.79}, {"member": "(111)A-2×2, at two bonded surface atoms (bare Ga and bare As)", "note": "Its own record lists a doubt. One of its states has partly filled levels, and so no true spin state. Its reaction energy is for the product in which CCl₃ goes to the Ga atom and Cl to the As atom, and its other values are for a path on which CCl₃ goes to the As atom and Cl to the Ga atom.", "r²SCAN+rVV10": -0.92, "HSE06-D3(BJ)": -1.02, "rev-vdW-DF2": -0.72, "RPBE": 0.15}, {"member": "(111)B-2×2, at two atoms of one trimer (bare As and bare As)", "note": "Its own record lists a doubt. One of its states has partly filled levels, and so no true spin state. ", "r²SCAN+rVV10": -0.79, "HSE06-D3(BJ)": -1.01, "rev-vdW-DF2": -0.76, "RPBE": 0.3}], "agreement": {"margin": 0.03, "all methods but RPBE": {"on_each_member's_sign": {"agree": 5, "disagree": 0}, "on_each_pair's_order": {"agree": 8, "disagree": 1, "too_close_to_tell": 1}}, "all methods": {"on_each_member's_sign": {"agree": 2, "disagree": 3}, "on_each_pair's_order": {"agree": 7, "disagree": 2, "too_close_to_tell": 1}}, "HSE06-D3(BJ) against r²SCAN+rVV10": {"on_each_member's_sign": {"agree": 5, "disagree": 0}, "on_each_pair's_order": {"agree": 8, "disagree": 0, "too_close_to_tell": 2}, "mean_difference": -0.176, "mean_absolute_difference_as_percent_of_the_mean_size": 13.3, "mean_absolute_difference_in_changes_between_members_as_percent_of_their_mean_size": 7.7}, "rev-vdW-DF2 against r²SCAN+rVV10": {"on_each_member's_sign": {"agree": 5, "disagree": 0}, "on_each_pair's_order": {"agree": 8, "disagree": 1, "too_close_to_tell": 1}, "mean_difference": 0.164, "mean_absolute_difference_as_percent_of_the_mean_size": 12.4, "mean_absolute_difference_in_changes_between_members_as_percent_of_their_mean_size": 16.7}, "RPBE against r²SCAN+rVV10": {"on_each_member's_sign": {"agree": 2, "disagree": 3}, "on_each_pair's_order": {"agree": 8, "disagree": 0, "too_close_to_tell": 2}, "mean_difference": 1.15, "mean_absolute_difference_as_percent_of_the_mean_size": 86.7, "mean_absolute_difference_in_changes_between_members_as_percent_of_their_mean_size": 15.6}}}]}